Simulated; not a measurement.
{"formula": "C12H17NO4", "space_group": "P-1", "property": "effective masses", "method": {"name": "r²SCAN+rVV10 without spin–orbit coupling or phonons, as the bare bands' conductivity masses, averaged over each edge's carriers at 300 K", "program": "The DFT code and BoltzTraP2 26.3.1"}, "notes": ["A carrier's mass is the harmonic mean over directions.", "The distance to the next band is the least at one k-point, among the states within 0.1 eV of the edge.", "A density-of-states mass gives the effective density of states at 300 K, and can lie under the conductivity mass where a band isn't parabolic.", "Coordinates of k are in the reciprocal axes of the conventional cell.", "The remaining notes are on the crystal's structure and ground state.", "In a crystal of molecules, the gap in r²SCAN+rVV10 was typically 35 to 45% narrower than by G₀W₀ in our tests."], "structure": {"cell": {"a": 5.345, "b": 9.916, "c": 11.035, "alpha": 94.27, "beta": 104.73, "gamma": 98.3}, "sites": [["C", "2i", 0.0993, 0.2761, 0.4012], ["C", "2i", 0.0937, -0.0004, 0.6967], ["C", "2i", 0.1067, 0.0765, 0.2636], ["C", "2i", 0.1003, 0.8014, 0.5601], ["C", "2i", 0.1187, 0.8853, 0.1223], ["C", "2i", 0.2035, 0.2142, 0.3141], ["C", "2i", 0.1896, 0.6987, 0.9772], ["C", "2i", 0.1951, 0.9383, 0.6076], ["C", "2i", 0.2645, 0.5045, 0.8361], ["C", "2i", 0.279, 0.8478, 0.0346], ["C", "2i", 0.3391, 0.6566, 0.8843], ["C", "2i", 0.4109, 0.4602, 0.7435], ["H", "2i", -0.0209, 0.6812, 0.929], ["H", "2i", 0.0889, 0.124, 0.9288], ["H", "2i", 0.0533, 0.4785, 0.7907], ["H", "2i", 0.1694, 0.3824, 0.4399], ["H", "2i", 0.1677, 0.1064, 0.7323], ["H", "2i", 0.1352, 0.8189, 0.1979], ["H", "2i", 0.2142, 0.6323, 0.053], ["H", "2i", 0.2634, 0.9156, 0.9602], ["H", "2i", 0.3051, 0.444, 0.9159], ["H", "2i", 0.3025, 0.7187, 0.8055], ["H", "2i", 0.3601, 0.2701, 0.2826], ["H", "2i", 0.3489, 0.9956, 0.5755], ["H", "2i", 0.3506, 0.5072, 0.6558], ["H", "2i", 0.3767, 0.5051, 0.2166], ["H", "2i", 0.4648, 0.2847, 0.6678], ["H", "2i", 0.4855, 0.8628, 0.0878], ["H", "2i", 0.4495, 0.3183, 0.0697], ["O", "2i", 0.1741, 0.6135, 0.4476], ["O", "2i", 0.2158, 0.0258, 0.1772], ["O", "2i", 0.3544, 0.3147, 0.7187], ["O", "2i", 0.3502, 0.8151, 0.4189], ["N", "2i", 0.2127, 0.739, 0.4702]], "relaxed_in": "r²SCAN+rVV10", "starting_structure": "a measured one from the Crystallography Open Database"}, "values": {"electron_mass_mₑ": 8.9, "electron_masses_by_direction_mₑ": {"at 19° from [110]": 4.4, "at 15° from [1−10]": 12, "at 4° from the normal to the ab plane": 46}, "electron_density_of_states_mass_mₑ": 7.2, "effective_density_of_conduction_states_at_300_K_per_cm3": 4.9e+20, "conduction_bottom_at": "zone-boundary point k = (−0.5, 0.5, 0.5)", "distance_to_the_next_conduction_band_eV": 0.04, "hole_mass_mₑ": 8.0, "hole_masses_by_direction_mₑ": {"at 14° from a": 4.4, "at 15° from the normal to the ab plane": 8.6, "at 8° from b": 30}, "hole_density_of_states_mass_mₑ": 5.7, "effective_density_of_valence_states_at_300_K_per_cm3": 3.4e+20, "valence_top_at": "zone-boundary point k = (0.5, 0, −0.5)", "distance_to_the_next_valence_band_eV": 0.02}, "ground_state": {"method": "r²SCAN+rVV10", "program": "dft", "energy_above_hull_meV_per_atom": 251, "magnetic_order": "none"}, "notes_on_the_results": {"notes": ["The remaining notes are on the crystal's structure and ground state.", "Its volume ends 7% smaller than in the measured structure from which it began. The calculation leaves out thermal and zero-point expansion."], "on_the_method": {"known_error": "We have no test on crystals of molecules or on bands as narrow as its electrons' and holes', whose masses depend strongly on the functional, and whose real carriers often hop as small polarons."}}, "run_times": {"this_property": ["r²SCAN+rVV10 single point with band energies, 4 runs (68 atoms, 20 k-points): from 30 s (bands at 291 k-points) to 50 s (bands at 320 k-points) on 16 vCPUs, summing to 2.4 min.", "BoltzTraP2, band interpolation and Boltzmann transport (68 atoms, 6 bands, 305 irreducible k-points): 3 s on 4 vCPUs (AMD EPYC).", "Together these used 39 vCPU-minutes."]}}